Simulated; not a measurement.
{"formula": "Y6SnGe2Te3", "space_group": "C2/m", "property": "plasma frequency and Fermi velocity", "method": {"name": "r²SCAN+rVV10", "program": "The DFT code and BoltzTraP2 26.3.1", "known_error": "In our tests on 28 metals, its plasma frequencies missed the measured ones by 13% in the median and were mostly too high, most of all in the magnets Fe and FeSn, at 1.7 and 2.6 times the measured."}, "notes": ["BoltzTraP2 interpolated the bands from 1352 irreducible k-points. The sums over the Fermi surface are at 300 K, without spin–orbit coupling. The plasma frequency is Drude's, unscreened. All electrons are taken to have one mean free path λ, which isn't calculated. Correlations that make electrons heavier are left out."], "values": {"plasma_frequency_eV": 1.7, "rms_fermi_velocity_1e5_m_per_s": 4.99, "resistivity_times_mean_free_path_1e-16_ohm_m2": 88.8, "lowest_plasma_frequency_eV": 1.6, "highest_plasma_frequency_eV": 1.87, "resistivity_times_mean_free_path_along_best_axis_1e-16_ohm_m2": 77.6, "resistivity_times_mean_free_path_along_worst_axis_1e-16_ohm_m2": 97.5}, "structure": {"cell": {"a": 18.846, "b": 4.266, "c": 8.687, "beta": 104.04}, "sites": [["Y", "4i", 0.1656, 0, 0.1067], ["Y", "4i", 0.1744, 0, 0.5667], ["Y", "4i", 0.491, 0, 0.7522], ["Sn", "2a", 0, 0, 0], ["Ge", "4i", 0.3323, 0, 0.6642], ["Te", "2c", 0, 0, 0.5], ["Te", "4i", 0.3351, 0, 0.1673]], "relaxed_in": "r²SCAN+rVV10", "starting_structure": "a calculated one from the Alexandria database"}, "ground_state": {"method": "r²SCAN+rVV10", "program": "dft", "energy_above_hull_meV_per_atom": 12, "magnetic_order": "none"}, "notes_on_the_results": {"notes": ["The plasma frequency is 1.87 eV at 16° from the normal to the bc plane, 1.62 along b and 1.60 at 16° from c, with a root mean square of 1.70. On their own k-mesh, these sums have 0.13 states per eV and atom at the Fermi level.", "The resistivity times λ is 77.6 × 10⁻¹⁶ Ω m² at 17° from the normal to the bc plane, 93.8 along b and 97.5 at 17° from c, with a harmonic mean of 88.8."]}, "run_times": {"this_property": ["r²SCAN+rVV10 single point with band energies, 7 runs (12 atoms, 135 k-points): from 9 s (bands at 69 k-points) to 69 s (bands at 1,352 k-points) on 16 vCPUs, summing to 4.0 min.", "BoltzTraP2, band interpolation and Boltzmann transport, 4 runs (12 atoms, 6 bands): from 3 s (69 irreducible k-points) to 9 s (1,352 irreducible k-points) on 4 vCPUs (Intel Xeon), summing to 22 s.", "Together these used 66 vCPU-minutes."]}}